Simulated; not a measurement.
{"formula": "LiPu2Br6", "space_group": "P-31m", "property": "Bader charges", "method": {"name": "r²SCAN+rVV10, with Bader's analysis of the density", "program": "our DFT code", "known_error": "In our tests on over 100 crystals, our DFT code's and VASP's mean charges of an element differed by 0.01 e in the median, and by about 0.3 e at most, in perchlorates, where our DFT code's match a calculation with all the electrons."}, "notes": ["A Bader charge is not an oxidation state: in a salt it's usually smaller, and in an alloy it also counts how the atoms share the space.", "Our own script averages the atoms' charges, and gives any maximum of the density on a bond between two like atoms of a non-metal or metalloid to those atoms.", "Electrons between the atoms, as in an electride, count as an atom's unless the density has a maximum there.", "The values leave out spin–orbit coupling.", "The remaining notes are on the crystal's structure and ground state.", "A partly filled 5f shell has several states in r²SCAN, and a calculation can end in one that is up to 0.1 eV per atom above the lowest, with another gap and another ranking of the magnetic orders. In our tests, r²SCAN's volumes for metals with moments on plutonium ran from 6% too small to 10% too large. In our tests, r²SCAN put plutonium's dihalides, Pu₂Cl₅ and Pu₂Br₅ 50 to 150 meV per atom below mixtures of the metal and the trihalide. That is doubtful, since a study of the phase diagram of Pu and PuCl₃ found no lower chloride (Los Alamos report LADC-5728).", "The ground state's moments on plutonium are the spins alone, without the orbital moments that spin–orbit coupling brings. The real moments on plutonium, and their order, may be quite different, and in many such metals they vanish.", "DFT can miss strong correlation in the 5f bands of plutonium, so the real states at the Fermi level may be quite different.", "Without a U, r²SCAN+rVV10 can turn an insulating oxide or halide with moments into a metal.", "r²SCAN+rVV10 can give a metal moments that are too large, or that the real one lacks, and can choose the wrong order."], "caution": "The crystal's structure or ground state is in some doubt; see the notes after the results.", "values": {"mean_charges_e": {"Li": 0.92, "Pu": 1.72, "Br": -0.73}, "mean_basin_volumes_Å3": {"Li": 4.1, "Pu": 22.8, "Br": 39.5}}, "structure": {"cell": {"a": 7.312, "c": 6.232}, "sites": [["Li", "1a", 0, 0, 0], ["Pu", "2c", "1/3", "2/3", 0], ["Br", "6k", 0.319, 0, 0.2499]], "relaxed_in": "r²SCAN+rVV10", "starting_structure": "a calculated one from the Alexandria database"}, "ground_state": {"method": "r²SCAN+rVV10", "program": "our DFT code", "energy_above_hull_meV_per_atom": 37, "magnetic_order": "ferromagnetic", "kind_of_order_is_decided_in_this_method": false}, "notes_on_the_results": {"notes": ["The remaining notes are on the crystal's structure and ground state.", "The magnetic order is undecided, since the lowest states are too close to rank with confidence.", "A distortion to a lower symmetry strains the crystal by up to 0.4%, which is averaged out in the structure that is given."]}, "run_times": {"this_property": ["Our DFT code, r²SCAN+rVV10 single point with Bader charges (9 atoms, 300 k-points, spin-polarised): 1.9 min on 16 vCPUs (Intel Xeon)."]}}